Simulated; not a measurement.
{"formula": "Rb3CdZn2F9", "space_group": "P-3m1", "property": "effective masses", "method": {"name": "r²SCAN without spin–orbit coupling or phonons, as the bare bands' conductivity masses, averaged over each edge's carriers at 300 K", "program": "The DFT code and BoltzTraP2 26.3.1", "known_error": "In our tests against HSE06 with spin–orbit coupling, r²SCAN's mean masses were 8% off for the electrons of 12 semiconductors and 13% off for the holes of nine, which were mostly too light."}, "notes": ["The distance to the next band is the least at one k-point, among the states within 0.1 eV of the edge.", "The remaining notes are on the crystal's structure and ground state.", "The gap of a halide in r²SCAN is typically 25 to 35% too narrow, by our tests."], "values": {"electron_mass_mₑ": 0.46, "electron_density_of_states_mass_mₑ": 0.45, "effective_density_of_conduction_states_at_300_K_per_cm3": 7.7e+18, "conduction_bottom_at": "Γ", "distance_to_the_next_conduction_band_eV": 2.94, "hole_mass_mₑ": 1.3, "hole_density_of_states_mass_mₑ": 8.0, "effective_density_of_valence_states_at_300_K_per_cm3": 5.6e+20, "valence_top_at": "A", "distance_to_the_next_valence_band_eV": 0.0}, "structure": {"cell": {"a": 5.939, "c": 7.294}, "sites": [["Rb", "1a", 0, 0, 0], ["Rb", "2d", "1/3", "2/3", 0.3316], ["Cd", "1b", 0, 0, 0.5], ["Zn", "2d", "1/3", "2/3", 0.8436], ["F", "3e", 0.5, 0, 0], ["F", "6i", 0.1742, 0.8258, 0.6788]], "relaxed_in": "r²SCAN", "starting_structure": "a calculated one from the Alexandria database"}, "ground_state": {"method": "r²SCAN", "program": "dft", "energy_above_hull_meV_per_atom": 1, "magnetic_order": "none"}, "notes_on_the_results": {"notes": ["Two bands meet at the valence top, to within 5 meV."]}, "run_times": {"this_property": ["r²SCAN single point with band energies, 2 runs (15 atoms, 4×4×4 k-mesh): 10 s (bands at 1 k-point) and 23 s (bands at 38 k-points) on 4 vCPUs (Intel Xeon).", "r²SCAN single point with band energies, 5 runs (15 atoms, 4×4×4 k-mesh): from 11 s (bands at 256 k-points) to 24 s (bands at 233 k-points) on 16 vCPUs (Intel Xeon), summing to 80 s.", "BoltzTraP2, band interpolation and Boltzmann transport (15 atoms, 3 bands, 575 irreducible k-points): 14 s on 4 vCPUs (AMD EPYC).", "Together these used 24 vCPU-minutes."]}}